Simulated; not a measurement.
{"formula": "ScB12", "space_group": "Fm-3m", "property": "pair of antisites", "of": {"defect": "B and Sc on each other's sites", "ends_as": "another defect, in which an exchanged atom lies far from the site that it was given", "charge": 0}, "method": {"name": "r²SCAN supercell, relaxed in a fixed cell", "program": "dft", "known_error": "It wasn't checked against measurement; in seven tests a larger cell changed it by up to 0.34 eV, and may change it by more where the two atoms aren't neighbours or leave their sites."}, "notes": ["Two nearby atoms of unlike elements, from among B and Sc, were exchanged in a supercell of 104 atoms that repeats every 10.5 Å, and all atoms were relaxed in the fixed cell."], "caution": "Some of these results are doubtful; see the notes after them.", "structure": {"cell": {"a": 7.4}, "sites": [["Sc", "4a", 0, 0, 0], ["B", "48i", 0.5, 0.1693, 0.1693]], "relaxed_in": "r²SCAN", "starting_structure": "a measured one from the Crystallography Open Database"}, "values": {"energy_to_exchange_two_nearby_atoms_eV": 6.45}, "ground_state": {"method": "r²SCAN", "program": "dft", "energy_above_hull_meV_per_atom": 0, "magnetic_order": "none"}, "notes_on_the_results": {"notes": ["The cheapest pair that stays exchanged is B–Sc (4.10 Å), whose exchange takes 6.45 eV.", "The exchanged Sc ends 1.2 Å and the exchanged B ends 1.3 Å from the site that it was given, so the energy is that of what the swap turns into, and not of a plain pair of antisites. The distances that shorten by 0.4 Å or more, to under 3.6 Å, are 4 B–Sc from 3.03 to 2.48 Å, 2 B–Sc from 3.46 to 2.76 Å, 2 B–B from 3.00 to 1.83 Å, 3 B–B from 2.75 to 1.87 Å, 4 B–B from 2.51 to 1.89 Å, 1 B–B from 3.46 to 1.95 Å and 57 more, which may include new bonds. Besides, 5 B and 1 Sc move by 0.6 to 1.9 Å.", "The swap is set against the supercell relaxed without it, which lies 0.06 eV under the undistorted crystal. A learned potential (PET-OMat) gave DFT its first guess. It also pushed the atoms around this pair to look for other minima, and the lowest that it reached in that way led DFT to the form that counts. B–Sc (2.75 Å) doesn't count, since on relaxing one of the two atoms goes back to its own site."]}, "run_times": {"this_property": ["The learned potential PET-OMat, relaxations of a supercell with an antisite pair, 2 runs (104 atoms, 1 defect position): 53 s to 1.9 min each on 16 vCPUs (AMD EPYC).", "r²SCAN relaxation in a fixed cell, 3 runs (104 atoms, 3×3×3 k-mesh): from 5.3 min (8 steps) to 18 min (28 steps) on 16 vCPUs, summing to 32 min.", "r²SCAN single point, 6 runs (104 atoms): from 1.8 min (3×3×3 k-mesh, spin-polarised) to 8.9 min (6×6×6 k-mesh) on 16 vCPUs, summing to 23 min.", "r²SCAN single point, 2 runs (13 atoms): 2 s (6×6×6 k-mesh) and 5 s (12×12×12 k-mesh) on 4 vCPUs (AMD EPYC).", "Together these used 15 vCPU-hours.", "Its runs, timed or not, include those on the perfect crystal."]}}